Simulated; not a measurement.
{"formula": "ScTiSbO6", "space_group": "P-31c", "property": "point defect", "of": {"defect": "Pm on Sc's site"}, "method": {"name": "HSE06 supercell at one k-point, with the atoms held where r²SCAN left them after a search in PBEsol, and corrected for its size, with the 4f electrons of Pm held in the core, as many as Pm³⁺ has", "program": "VASP 6.6.1, with our DFT code for the band gap and the permittivities, and pydefect 0.10.1 for the correction", "known_error": "This sort of defect wasn't checked systematically, but donors' levels deeper than 0.1 eV were 0.3 eV from measured ones on average, and anion vacancies' 0.5 eV; any level at which the 4f shell of Pm gains or loses an electron is missing, and so is any charge that needs one."}, "notes": ["Charges from +2 to −2 were calculated, in a supercell of 72 atoms whose images lie 10.2 Å apart. There, at one mean-value k-point, away from Γ, VASP relaxed 17 defect structures with PBEsol, and then, with r²SCAN, the best at each charge that the defect held. A relaxation stops, often at its first step in the second functional, once it is predicted to gain under 4 meV more in the first or 8 meV in the second, and that gain is counted. One that runs out of steps may have up to 50 meV left. The size correction (after Kumagai and Oba) uses a static permittivity of 27 to 28 by axis.", "VASP then ran HSE06 on three of the defect's structures and on the perfect cell, with the atoms held. Those are the states that were stable in r²SCAN or might become so, and the hybrid hasn't tested any other charge. The valence-band top is the perfect cell's highest level, moved by r²SCAN's step from its k-point to the true top, and the gap of 4.4 eV is HSE06's by our DFT code. These values leave out spin–orbit coupling, which hardly changes the ground state's gap.", "The 4f electrons of Pm are held in the core, so any band edge, level or trapping that they would bring is left out.", "An electron that might trap itself beside it wasn't sought. This Pm has no valence electron left to give once the defect's charge is 0, so at +2 the further holes are on the host's atoms. Only the nearest neighbours are listed, so longer bonds may be left out.", "In such a compound of Ti, HSE06's gap may be too wide as well as too narrow, and the levels' depths err with it.", "The remaining notes are on the crystal's structure and ground state.", "In a wide-gap oxide of Ti, V, Nb, Ta, Mo or W, the gap in r²SCAN is typically 0 to 15% below the measured edge of absorption, by our tests."], "caution": "Some of these results are doubtful; see the notes after them.", "values": {"host_band_gap_eV": 4.44, "stable_charges": null, "transition_levels": [{"charges": "+2/0", "above_valence_band_eV": null, "below_conduction_band_eV": null}]}, "structure": {"cell": {"a": 5.103, "c": 9.12}, "sites": [["Sc", "2b", 0, 0, 0], ["Ti", "2c", "1/3", "2/3", 0.25], ["Sb", "2d", "2/3", "1/3", 0.25], ["O", "12i", 0.0025, 0.3497, 0.1334]], "relaxed_in": "r²SCAN", "starting_structure": "a calculated one from the Alexandria database"}, "ground_state": {"method": "r²SCAN", "program": "our DFT code", "energy_above_hull_meV_per_atom": 58, "magnetic_order": "none"}, "notes_on_the_results": {"notes": ["The study in r²SCAN has these doubts. A hole traps itself beside it by 0.51 eV, and in the perfect crystal by 0.67 eV, so the defect hardly binds it, and the energy and levels at a charge of +1 aren't counted. The hybrid ran only on its structures, so a level beside a charge of +1 isn't settled here either.", "As the Fermi level rises through the gap, the defect's charge seems to go from +2 to 0. (+2/0) isn't settled, and came out 0.34 eV above the valence-band top and 4.09 eV below the conduction-band bottom. It takes more than one electron at once, but there the charge +1 lies 0.01 eV higher, so near that a negative U isn't shown. No negative state was found to be stable in the gap.", "Counting from the valence-band top, the study from r²SCAN's energies, in the same gap, has (+1/0) at 0.51 eV. That study's energy at a charge of +1 isn't plain r²SCAN's, whose self-interaction tends to spread a carrier. The trapped hole's energy is taken from its orbital, as calculated in the same structure without that carrier. Not all of that study's levels are settled.", "At a charge of 0, it has 6 O at 2.30 Å, where Sc had 6 O at 2.15 Å. At a charge of +2, it has 6 O at 2.24 to 2.39 Å, where Sc had 6 O at 2.15 Å, and one O atom has moved 1.3 Å off its site, and two O have formed a bond of 1.48 Å.", "At a charge of +2, HSE06 leaves a force of 1.1 eV/Å, net of any in the perfect cell, on an atom, so that state might gain up to some tenths of an eV by relaxing. With self-interaction taken out, the study in r²SCAN traps a hole 0.51 eV from the valence-band top, at a charge of +1. Methods can differ by half an eV or more on such a carrier, even on one structure."]}, "run_times": {"this_property": ["Our DFT code, r²SCAN single point (18 atoms, 48 k-points): 11 s on 4 vCPUs (Intel Xeon).", "Our DFT code, HSE06 single point with band energies (18 atoms, 32 k-points, bands at 1 k-point): 31 s on 16 vCPUs (Intel Xeon).", "Our DFT code, r²SCAN single point with band energies (18 atoms, 144 k-points, bands at 4 k-points): 23 s on 4 vCPUs (Intel Xeon).", "Our DFT code, r²SCAN DFPT Γ-point phonons, permittivity and Born charges with their ground state (18 atoms, 48 k-points, further k-points of its own for the field's response): 26 s on 16 vCPUs (AMD EPYC).", "pydefect, finite-size charge corrections, 20 runs: 2 to 4 s each on 4 vCPUs (AMD EPYC), summing to 44 s.", "Its runs, timed or not, include those on the perfect crystal, and the semilocal search for the defect's structures."]}}